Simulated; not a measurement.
{"material": "amorphous SiO₂/largely crystalline HfO₂ with an oxide layer of 50% Dy and 50% V", "family": "dipole layers between amorphous silica and largely crystalline hafnia", "design": {"dopant": "Dy", "codopant": "V", "share": 50}, "added_cations_1e14_per_cm2": {"Dy": 3.63, "V": 3.63}, "method": "Learned potentials made this structure. NEP89 quenched the two films, and PET-MAD relaxed them, and then, with every mass set to 25 u, melted the middle of the stack at 5000 K, held it at 3200 K for 4.5 ps, cooled it to 1400 K in 9 ps and then to 100 K, and relaxed it. r²SCAN in our DFT code at 500 eV (PAW, Γ point, dipole correction) then relaxed it for up to 12 steps, towards 0.12 eV/Å. Atoms tagged 0 stayed where the potentials put them, and those tagged 2 moved as one body. The undoped stacks' and crystalline oxides' values were calculated beforehand in our DFT code, with the same PAW files. A threshold shift is the vacuum step of a blank, which is the same stack with a layer of HfO₂, less this stack's. The learned potential is poor for open 4f shells, so it melted Y in place of Dy, and only the DFT relaxation tells the two apart. There Dy is trivalent, with its 4f electrons held in the core, so their levels are left out of the gap.", "check_against_measurements": "This method missed its check: for six elements, differences between mean shifts were 0.32 V off, where 0.25 was allowed and predicting no change gives 0.44. That supports a large change's direction, and not its size. The other quantities are unchecked. Measured with Dy alone, in other stacks: about −0.25 V from a 1 nm cap, of which an unknown share reached the interface (Van Elshocht et al., Journal of Vacuum Science and Technology B 27, 209, 2009). No measured shift was compared for V.", "limits": "There is no silicon channel, gate metal or fixed charge, and the layer was put at the interface by hand. The potentials have no explicit long-range electrostatics. PET-MAD's energies favour large dipoles more than r²SCAN's do, so it probably exaggerates differences between layers. The slab's free faces can set its gap. The melt's height is fixed by an assumed volume for each oxide, which the added thickness mostly repeats.", "note": "This is one small glass. Its step scatters from glass to glass by 0.6 to 1.2 V, depending on the layer, so only the mean of many is a prediction. A state's shares are as our DFT code divides it among the atoms, and another division would give other shares.", "caution": "Some of these results are doubtful; see the notes after them.", "zero_of_the_shifts": "The blank only adds HfO₂ to HfO₂, which should shift nothing, yet its vacuum step lies 0.26 ± 0.05 V from that of the stack with no layer, for an unknown cause. So the zero of these shifts is unsure by about that much, and those from the blank were mostly more negative than the measured ones.", "threshold_shift_of_all_cells_V": {"mean": -0.297, "standard_error": 0.083, "cells": 126, "mean_from_the_stack_with_no_layer": -0.037}, "r2SCAN": {"vacuum_step_hafnia_less_silica_eV": -1.427, "slab_gap_eV": 2.242, "highest_filled_state_shares": {"O": 0.95, "Si": 0.01, "Hf": 0.02, "Dy": 0.01, "V": 0.01}, "lowest_empty_state_shares": {"O": 0.26, "Si": 0.0, "Hf": 0.02, "Dy": 0.01, "V": 0.72}, "threshold_shift_V": -0.435, "largest_force_left_eV_per_angstrom": 0.505, "dopants": {"Dy": {"effective_coordination_number": 5.53, "oxygen_bond_angstrom": 2.27, "share_of_its_oxygens_on_Si": 0.2, "share_of_its_oxygens_on_Hf": 0.5}, "V": {"effective_coordination_number": 3.74, "oxygen_bond_angstrom": 1.725, "share_of_its_oxygens_on_Si": 0.2, "share_of_its_oxygens_on_Hf": 0.27}}, "Si_O_Si_bridges": 45, "oxygens_on_one_Si": 6, "O_O_bonds": 0}, "structure_from_the_learned_potentials": {"cell_angstrom": [10.5, 10.5, 29.0], "elements": "O O O O Si O Si O O O O O Si O O Si Si Si O Si Si O O O Si O Si O O Si O O O Si O O O O O Si Si O O Si O O O O O Si Si O O O O O O Si Si O Si O O O Si Si O O Si O O Si O Hf Hf O O O O O O O O O O O O Hf O O Hf Hf O O O Hf Hf O O Hf O Hf Hf O Hf Hf Hf Hf O O Hf O Hf O O O O O O O O O O Hf O O O O Hf Hf Hf Hf O O O O Hf O Hf O O Hf O O O Dy O V O O O O O O O O O O V Dy O O V O Dy O V Dy", "tags": "010011110010000101000110111100010010000011101100100010111111000110101101212112222211122112221222111211121121112222121111211121222112122222212111111111111111111111111111", "positions_angstrom": [[7.958, 3.794, 7.367], [6.209, 8.623, 9.784], [5.118, 6.359, 5.067], [9.864, 5.05, 5.816], [3.182, 9.024, 9.285], [0.694, 2.944, 9.436], [3.519, 3.828, 10.973], [5.539, 10.126, 11.898], [9.252, 0.925, 7.518], [0.346, 1.408, 5.385], [4.892, 2.988, 11.323], [6.62, 9.999, 7.381], [1.799, 3.466, 8.329], [5.679, 4.941, 7.156], [5.818, 0.955, 5.208], [1.213, 8.298, 11.164], [1.825, 1.175, 6.063], [5.934, 8.656, 11.423], [1.164, 7.209, 6.274], [4.845, 2.131, 5.759], [5.746, 4.946, 5.523], [6.489, 3.573, 9.421], [7.399, 2.407, 11.692], [1.703, 10.051, 6.068], [0.745, 1.626, 10.419], [4.662, 7.734, 11.914], [7.846, 6.329, 11.542], [6.897, 5.007, 11.519], [5.318, 7.782, 7.396], [0.31, 5.913, 6.848], [3.46, 8.271, 5.722], [0.298, 0.38, 13.913], [8.858, 8.914, 8.547], [5.643, 9.071, 8.33], [3.67, 7.496, 9.574], [2.117, 8.838, 8.147], [7.311, 4.863, 5.058], [4.976, 3.59, 5.007], [1.847, 2.175, 7.351], [2.095, 8.552, 6.549], [9.437, 7.495, 9.13], [0.3, 8.978, 12.26], [8.198, 0.608, 9.952], [9.296, 1.217, 5.889], [9.073, 6.054, 12.621], [3.063, 3.677, 9.378], [4.357, 10.012, 8.648], [9.771, 6.56, 7.873], [8.442, 6.621, 10.06], [6.4, 3.652, 7.84], [5.002, 7.804, 5.796], [8.697, 2.614, 5.313], [0.296, 7.771, 9.965], [8.28, 0.032, 5.339], [0.216, 0.28, 9.567], [8.585, 0.058, 12.511], [2.131, 1.401, 11.189], [9.252, 0.014, 8.856], [8.511, 1.267, 11.415], [2.091, 7.017, 11.698], [6.719, 10.214, 5.744], [3.318, 1.574, 5.485], [5.481, 2.404, 7.269], [9.989, 1.965, 11.448], [9.801, 9.781, 13.262], [8.514, 4.124, 5.87], [2.407, 9.368, 10.692], [6.064, 8.851, 5.119], [6.431, 3.518, 11.026], [7.176, 7.743, 12.021], [1.253, 4.799, 7.58], [3.62, 6.868, 11.077], [6.212, 2.42, 22.17], [8.719, 9.394, 19.794], [7.677, 2.418, 23.562], [9.6, 2.932, 14.361], [2.636, 3.738, 12.382], [0.959, 5.921, 22.173], [0.96, 9.425, 22.169], [0.962, 2.424, 22.179], [8.935, 9.434, 21.972], [3.723, 7.674, 23.928], [7.517, 0.588, 20.117], [4.973, 7.748, 16.477], [10.087, 7.679, 20.271], [6.529, 4.166, 23.992], [3.686, 9.435, 21.973], [0.594, 0.953, 18.418], [4.566, 2.253, 18.185], [3.722, 4.172, 23.939], [5.099, 7.669, 22.463], [7.682, 5.917, 23.561], [4.635, 5.921, 18.295], [1.284, 7.673, 23.982], [8.938, 2.421, 21.98], [5.093, 0.671, 22.462], [6.083, 0.618, 18.609], [10.449, 1.128, 16.492], [2.594, 5.221, 14.568], [10.343, 0.674, 22.464], [4.796, 0.705, 20.313], [6.038, 7.667, 18.448], [3.47, 9.42, 19.947], [6.535, 7.668, 23.988], [3.417, 5.87, 19.88], [3.756, 9.344, 16.211], [7.682, 9.422, 23.558], [3.357, 2.421, 19.823], [10.047, 0.74, 20.215], [2.223, 8.144, 16.919], [2.432, 5.921, 23.558], [6.209, 9.42, 22.173], [2.43, 2.422, 23.567], [8.969, 4.172, 23.936], [7.553, 4.209, 20.039], [1.278, 0.67, 23.991], [9.214, 8.677, 14.281], [4.734, 4.108, 20.247], [4.573, 9.527, 18.312], [10.33, 9.412, 18.344], [8.969, 0.67, 23.937], [7.536, 7.735, 20.062], [7.19, 2.266, 18.275], [8.596, 5.99, 19.826], [6.526, 0.671, 23.988], [10.436, 6.084, 14.906], [3.72, 0.674, 23.935], [1.281, 4.174, 23.993], [10.347, 7.673, 22.46], [8.523, 2.422, 19.886], [0.803, 7.598, 18.442], [10.346, 4.17, 22.468], [7.224, 6.066, 18.221], [8.936, 5.923, 21.976], [8.974, 7.674, 23.929], [3.689, 5.918, 21.976], [2.43, 9.425, 23.557], [3.686, 2.426, 21.981], [5.094, 4.167, 22.467], [2.807, 0.798, 16.602], [6.21, 5.916, 22.176], [0.735, 4.226, 18.83], [2.28, 7.753, 19.812], [7.207, 9.411, 18.226], [2.234, 4.208, 20.235], [3.411, 6.131, 16.445], [10.05, 5.953, 18.344], [0.195, 1.808, 14.955], [4.026, 1.978, 14.374], [10.044, 4.267, 20.411], [5.02, 4.514, 13.71], [1.889, 2.599, 18.369], [1.56, 2.802, 14.805], [2.048, 5.736, 18.176], [4.096, 3.746, 16.103], [2.259, 0.475, 19.634], [7.8, 6.445, 15.15], [4.834, 7.654, 20.248], [9.06, 6.876, 14.298], [6.072, 4.16, 18.424], [9.902, 2.659, 18.451], [3.486, 9.605, 14.33], [3.675, 3.848, 14.178], [4.048, 5.356, 10.978], [3.665, 0.434, 12.642], [5.326, 0.661, 16.363], [4.088, 1.839, 16.253], [0.642, 4.47, 13.601]]}, "structure_after_r2SCAN": {"cell_angstrom": [10.5, 10.5, 29.0], "elements": "O O O O Si O Si O O O O O Si O O Si Si Si O Si Si O O O Si O Si O O Si O O O Si O O O O O Si Si O O Si O O O O O Si Si O O O O O O Si Si O Si O O O Si Si O O Si O O Si O Hf Hf O O O O O O O O O O O O Hf O O Hf Hf O O O Hf Hf O O Hf O Hf Hf O Hf Hf Hf Hf O O Hf O Hf O O O O O O O O O O Hf O O O O Hf Hf Hf Hf O O O O Hf O Hf O O Hf O O O Dy O V O O O O O O O O O O V Dy O O V O Dy O V Dy", "tags": "010011110010000101000110111100010010000011101100100010111111000110101101212112222211122112221222111211121121112222121111211121222112122222212111111111111111111111111111", "positions_angstrom": [[7.958, 3.794, 7.367], [6.21, 8.624, 9.782], [5.118, 6.359, 5.067], [9.864, 5.05, 5.816], [3.171, 9.067, 9.278], [0.637, 3.003, 9.378], [3.472, 3.939, 10.881], [5.505, 10.167, 11.851], [9.252, 0.925, 7.518], [0.346, 1.408, 5.385], [4.809, 3.07, 11.328], [6.62, 9.999, 7.381], [1.799, 3.466, 8.329], [5.679, 4.941, 7.156], [5.818, 0.955, 5.208], [1.2, 8.39, 11.159], [1.825, 1.175, 6.063], [5.919, 8.695, 11.418], [1.164, 7.209, 6.274], [4.845, 2.131, 5.759], [5.746, 4.946, 5.523], [6.437, 3.621, 9.422], [7.283, 2.41, 11.652], [1.703, 10.051, 6.068], [0.65, 1.675, 10.335], [4.676, 7.748, 11.942], [7.829, 6.378, 11.516], [6.906, 5.041, 11.529], [5.318, 7.782, 7.396], [0.31, 5.913, 6.848], [3.46, 8.271, 5.722], [0.218, 0.684, 13.775], [8.858, 8.914, 8.547], [5.643, 9.071, 8.33], [3.685, 7.569, 9.584], [2.117, 8.838, 8.147], [7.311, 4.863, 5.058], [4.976, 3.59, 5.007], [1.847, 2.175, 7.351], [2.095, 8.552, 6.549], [9.438, 7.503, 9.124], [0.283, 9.067, 12.265], [8.105, 0.621, 9.88], [9.296, 1.217, 5.889], [9.104, 6.178, 12.572], [3.082, 3.682, 9.306], [4.357, 10.012, 8.648], [9.771, 6.56, 7.873], [8.426, 6.629, 10.036], [6.4, 3.652, 7.84], [5.002, 7.804, 5.796], [8.697, 2.614, 5.313], [0.269, 7.804, 9.993], [8.28, 0.032, 5.339], [0.159, 0.286, 9.553], [8.539, 0.112, 12.421], [2.051, 1.493, 11.067], [9.201, 0.012, 8.84], [8.415, 1.311, 11.326], [2.078, 7.092, 11.662], [6.719, 10.214, 5.744], [3.318, 1.574, 5.485], [5.481, 2.404, 7.269], [9.872, 2.031, 11.298], [9.81, 9.977, 13.205], [8.514, 4.124, 5.87], [2.383, 9.451, 10.662], [6.064, 8.851, 5.119], [6.366, 3.576, 11.023], [7.18, 7.79, 12.019], [1.253, 4.799, 7.58], [3.625, 6.93, 11.075], [5.009, 2.852, 21.731], [7.566, 9.811, 19.366], [6.474, 2.85, 23.123], [9.44, 3.222, 13.716], [2.432, 3.959, 12.136], [-0.244, 6.353, 21.734], [-0.244, 9.857, 21.73], [-0.241, 2.856, 21.74], [7.732, 9.866, 21.533], [2.52, 8.106, 23.49], [6.368, 1.008, 19.744], [3.934, 8.123, 16.106], [8.926, 8.123, 19.817], [5.326, 4.598, 23.553], [2.483, 9.867, 21.534], [-0.557, 1.368, 18.015], [3.431, 2.593, 17.775], [2.518, 4.604, 23.5], [3.896, 8.101, 22.024], [6.479, 6.349, 23.122], [3.461, 6.357, 17.872], [0.081, 8.105, 23.543], [7.734, 2.853, 21.541], [3.89, 1.103, 22.023], [4.971, 1.016, 18.258], [9.575, 1.661, 16.02], [2.467, 5.664, 14.052], [9.14, 1.106, 22.025], [3.609, 1.122, 19.903], [4.894, 8.071, 18.054], [2.311, 9.835, 19.517], [5.332, 8.1, 23.549], [2.239, 6.293, 19.441], [2.788, 9.735, 15.821], [6.479, 9.854, 23.12], [2.199, 2.85, 19.396], [8.883, 1.16, 19.795], [1.174, 8.618, 16.495], [1.228, 6.353, 23.12], [5.006, 9.852, 21.734], [1.227, 2.854, 23.128], [7.766, 4.604, 23.497], [6.377, 4.639, 19.589], [0.074, 1.103, 23.552], [9.22, 8.913, 14.284], [3.544, 4.517, 19.777], [3.47, 9.925, 17.918], [9.184, 9.857, 17.887], [7.766, 1.102, 23.498], [6.374, 8.14, 19.658], [6.038, 2.67, 17.87], [7.426, 6.4, 19.376], [5.323, 1.103, 23.549], [10.523, 6.386, 14.804], [2.516, 1.106, 23.496], [0.078, 4.607, 23.554], [9.144, 8.105, 22.021], [7.361, 2.864, 19.449], [-0.355, 8.034, 18.008], [9.142, 4.602, 22.029], [6.078, 6.484, 17.773], [7.733, 6.355, 21.537], [7.77, 8.107, 23.49], [2.486, 6.35, 21.537], [1.227, 9.857, 23.118], [2.483, 2.858, 21.542], [3.891, 4.599, 22.028], [1.897, 1.187, 16.073], [5.007, 6.348, 21.738], [-0.422, 4.644, 18.389], [1.105, 8.192, 19.371], [6.093, 9.82, 17.837], [1.044, 4.634, 19.803], [2.226, 6.621, 16.016], [8.905, 6.388, 17.916], [-0.11, 2.221, 14.634], [3.551, 2.358, 14.071], [8.861, 4.684, 19.957], [4.967, 4.77, 13.592], [0.757, 3.015, 17.941], [1.184, 3.368, 14.767], [0.888, 6.174, 17.757], [3.636, 4.108, 15.838], [1.096, 0.876, 19.17], [7.882, 6.692, 15.093], [3.648, 8.074, 19.836], [9.095, 7.13, 14.193], [4.902, 4.583, 17.939], [8.752, 3.062, 18.01], [2.925, 9.917, 13.918], [3.535, 4.259, 14.005], [4.074, 5.433, 10.852], [3.626, 0.702, 12.403], [4.423, 0.964, 16.062], [3.252, 2.18, 15.889], [0.554, 4.815, 13.196]]}, "notes_on_the_results": {"known_limit": "Where our DFT code holds a lanthanide's 4f shell in the core, it uses pslibrary's PAW files with an added f projector. That projector was set by agreement with VASP, so a repeat in VASP isn't wholly independent. "}, "run_times": ["melt and quench of 2 cells with the learned potential PET-MAD, 64 runs (168 atoms): 2,543 to 5,725 s each on 4 vCPUs (AMD EPYC, Intel Xeon).", "r²SCAN relaxation in our DFT code, 128 runs (168 atoms): 115 to 1,198 s each on 16 vCPUs (AMD EPYC, Intel Xeon).", "HSE06 single point in our DFT code, 4 runs (168 atoms): 693 to 1,513 s each on 16 vCPUs (AMD EPYC, Intel Xeon)."]}